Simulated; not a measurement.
{"title": "A matched pair for the selective deposition of Si: SiHCl₃, with no inhibitor, on Cl-terminated SiGe and on SiO₂", "precursor": "SiHCl₃ [trichlorosilane]", "series": ["Selective deposition: SiHCl₃ [trichlorosilane], with no inhibitor, on two surfaces. The first is each member in turn, and the second is amorphous SiO₂ with 4.1 OH per nm²", "Selective deposition: each precursor, with no inhibitor, on two surfaces. The first is Si₀.₅Ge₀.₅(100)-(2×1), with one Cl on each dimer atom, and the second is amorphous SiO₂ with 4.1 OH per nm²"], "method": "Plane-wave PAW DFT, on periodic slabs. Learned potentials quenched any glass and proposed the poses and paths, and r²SCAN+rVV10 refined the lowest, so it gives the structures, bond lengths and charges. The other functionals' energies are single points on those structures, with hybrids only where the slab has a gap. A lower pose or path may exist, and only a few sorts of first reaction were searched.", "known_errors": "Such calculations failed our test of whether they predict a measured selectivity. A kinetic rule, which we fixed beforehand, turned their energies into a call of growth on one surface, on the other, or with no selectivity. It was right for 22 of 50 published cases (44%), where always saying “no selectivity” is right for 25. Of the 25 selective cases it got 6 and had 3 backwards, and it called 9 of the other 25 selective. Where all the functionals agreed it was right for 19 of 38. On 24 further cases it got 11, as does that same guess. This tests the slabs, the energies and that rule together, and says nothing of any one energy's accuracy. The simpler comparisons of rates that are given here weren't tested themselves, and neither they nor the methods' agreement should be read as a forecast of whether or where a film grows. Each surface is one small, ideal patch, which is taken to stay as it is. A rate is that of the most reactive site that was found, however scarce, so a face with few such sites can seem as reactive as one with many. Steps, grain boundaries, dirt, later reactions, the precursor's decomposition in the gas and the growth of nuclei are left out, so a ratio of first steps' rates isn't a film's selectivity. This method's transition states missed our check against measurements: r²SCAN+rVV10 put 18 of 19, mostly of small molecules on silicon and metals, lower against the gas than experiments do, and was off by 0.38 eV on average (76% of their mean size, or 3.7 decades in a rate at 250 °C), and rev-vdW-DF2 by 0.30 eV (59%). A second check judged r²SCAN+rVV10's mean errors by pass marks that we fixed beforehand. Its measurements are mostly of small molecules, and its desorptions mostly of weakly bound ones, near 200 K. The 55 free-energy barriers to desorption from metals were 22% off, mostly too high, which passes, but is no better than guessing one value for all (rev-vdW-DF2 was 30% off, mostly too low, and misses). Without Au and Ag r²SCAN+rVV10's error is 32%, which would miss. The 31 on bare oxides and graphite were 18% off, which passes (rev-vdW-DF2 was 29% off, and misses). The 20 prefactors of desorption were 1.5 decades off, mostly too high, which only just passes, but is no better than guessing one value for all. The 16 free-energy barriers to a first reaction on metals were 26% off, mostly too low, which misses (rev-vdW-DF2 was 26% off, mostly too low, and misses). The 14 free-energy barriers to a layer's decomposition on metals were 51% off, mostly too high, which misses, and is no better than guessing one value for all (rev-vdW-DF2 was 50% off, and misses). The worst was four times too high, in a perfect layer that left its fragments no free site, and 3 more layers gave no value. The 10 chances that a precursor reacts at a collision were 4.2 decades off, too high in 8, which misses, and is no better than guessing one value for all (rev-vdW-DF2 was 4.0 decades off, too high in 8, and misses). About half of those references are our estimates from the dose that saturates a face, whereas the calculation is for its best site. The 12 chances that H₂ or CH₄ reacts at a collision with a metal were 1.6 decades off, too high in 12, which passes (rev-vdW-DF2 was 1.0 decades off, too high in 10, and passes). The 43 full layers' densities were 27% off, which misses. On metals the outcome was right for 42 of 43 molecules that react on heating, and 18 of 27 that leave whole, which misses. Another 5 of its slowest cases hadn't ended. No rate was checked for a precursor of Mo, Ru or Hf, on a native oxide, or for any precursor on a layer. The SiO₂ slab isn't in its lowest form. The values here count from the slab as it was prepared, unless they say otherwise.", "definitions": "Energies are electronic ones, in eV, with no zero-point term. A binding energy, a top and a reaction energy count from the surface and the molecule apart, and are negative where they lie lower. A reaction's top is its highest saddle, or what stands in for one, and its products may lie higher still. Its barrier is that top above the whole molecule's bound state, as it's given. No barrier was searched between that state and the gas or a path's start, so the desorption barrier is taken as the binding's size. A reaction's values are those of the site where its path was followed, and its product may lie lower at another. A table of the fastest reaction's rates takes each method's own fastest at each temperature. A star marks what is bound to the surface, and ·H a molecule or ligand that has taken up a hydrogen.", "rates": {"about": "Rates are by transition-state theory, from each named method's energies on r²SCAN+rVV10's structures, with a value for each temperature. The spread is the range of the methods' logarithms. rev-vdW-DF2 and optB88-vdW are close kin, so their agreement shows little. Gases are ideal, with their translation, rigid rotation, symmetry number and spin. Calculated vibrations are r²SCAN+rVV10's harmonic ones, of the whole molecule and of the surface's light atoms that it engages. A small imaginary one counts as real, and any under 50 cm⁻¹ is raised to that. Estimated vibrations come from a rule of ours, which turns a gas's rigid motions into soft vibrations and is fitted to calculated ones, so their prefactors are only typical ones. On 919 calculated states, most of them outside that fit, it misses the free energy's thermal part by 12% on average (about 13-fold in a rate at 280 °C), and by far more with bulky ligands, so it's shifted to match a like calculated state where there is one. Every site is taken to cover 0.2 nm², to match the calculated one, to ignore its neighbours and to trap each molecule that strikes it while it's empty. Desorption follows from that by detailed balance. “At once” marks a constant over kT/h, about 10¹³ s⁻¹, where this theory fails and no spread is given. A reaction's rate is how fast an unreacted site is converted for good, if that were its only reaction. A product can fall back until its by-product leaves, or until a further step uses it up, which is assumed to take a second. Only the time that a site spends unreacted is counted, so a rate can exceed that step's. The rate includes the wait for a molecule, so it can't exceed the collisions, and methods that all reach that limit may still differ on the barrier. Tunnelling, other conformers and a weakly bound molecule's free gliding are left out, so the spread isn't the whole error. These are single steps on an ideal face, and not rates of growth.", "celsius": [400, 500, 600], "pressures_Pa": {"precursor": 10}}, "surfaces": {"Cl-terminated SiGe": {"is": "Si₀.₅Ge₀.₅(100)-(2×1), with one Cl on each dimer atom", "note": "The alloy is one random arrangement, with each layer half Ge and every dimer Si–Ge, whereas Ge gathers at a real face.", "slab's_band_edges_from_the_vacuum_eV": {"r²SCAN+rVV10": {"highest_filled": -6.31, "lowest_empty": -4.83}, "HSE06-D3(BJ)": {"highest_filled": -6.61, "lowest_empty": -4.71}}}, "SiO₂": {"is": "amorphous SiO₂ with 4.1 OH per nm²", "note": "This is one patch of 1.5 nm² of one glass, whose sites differ from each other and from other patches'. It has strained small rings, and hollows about 5 Å deep.", "slab's_band_edges_from_the_vacuum_eV": {"r²SCAN+rVV10": {"highest_filled": -8.15, "lowest_empty": -1.93}, "HSE06-D3(BJ)": {"highest_filled": -9.09, "lowest_empty": -1.75}}}}, "precursor_on_the_clean_surfaces": {"Cl-terminated SiGe": {"cell": "1.22 nm², 80 atoms before the gas, 2×2 k-points and 510 eV", "whole_molecule": {"held_by": "no bond or hydrogen bond, going by distances", "shortest_distances_Å": {"its Si to the face's Cl": 3.69}, "binding_energy_eV": {"r²SCAN+rVV10": -0.28, "rev-vdW-DF2": -0.25, "optB88-vdW": -0.37, "HSE06-D3(BJ)": -0.36, "ωB97M-V": -0.32, "spread": "0.12 eV (43%)"}, "vibrations": "calculated", "desorption": {"log10_rate_constant_per_second": {"r²SCAN+rVV10": ["at once", "at once", "at once"], "rev-vdW-DF2": ["at once", "at once", "at once"], "optB88-vdW": ["at once", "at once", "at once"], "HSE06-D3(BJ)": ["at once", "at once", "at once"], "ωB97M-V": ["at once", "at once", "at once"]}}}, "fastest_reaction_by_r²SCAN+rVV10_at_500_C": {"equation": "Cl* + SiHCl₃ → H* + SiCl₄", "sort": "a swap of its H for the face's Cl", "lengths_at_its_top_Å": {"Si–H, parting": 1.66, "Si–Cl, forming": 2.32, "H–Ge, forming": 1.75}, "barrier_eV": {"r²SCAN+rVV10": 1.75, "rev-vdW-DF2": 1.66, "optB88-vdW": 1.68, "HSE06-D3(BJ)": 1.75, "ωB97M-V": 1.94, "spread": "0.28 eV (16%)"}, "top_eV": {"r²SCAN+rVV10": 1.47, "rev-vdW-DF2": 1.41, "optB88-vdW": 1.3, "HSE06-D3(BJ)": 1.39, "ωB97M-V": 1.61, "spread": "0.31 eV (21%)"}, "reaction_energy_with_the_by_product_in_the_gas_eV": {"r²SCAN+rVV10": -0.21, "rev-vdW-DF2": -0.14, "optB88-vdW": -0.09, "HSE06-D3(BJ)": -0.15, "ωB97M-V": -0.24, "spread": "0.15 eV (71%)"}, "desorption_barrier_of_the_by_product_eV": {"r²SCAN+rVV10": 0.33, "rev-vdW-DF2": 0.31, "optB88-vdW": 0.45, "HSE06-D3(BJ)": 0.44, "ωB97M-V": 0.38, "spread": "0.14 eV (42%)"}, "vibrations": "calculated", "log10_prefactor_per_second_at_500_C": 11.6}, "log10_rate_of_the_fastest_reaction_per_site_per_second": {"r²SCAN+rVV10": [-11.6, -10.1, -8.9], "rev-vdW-DF2": [-11.1, -9.7, -8.6], "optB88-vdW": [-10.4, -9.0, -8.0], "HSE06-D3(BJ)": [-11.0, -9.6, -8.5], "ωB97M-V": [-12.7, -11.0, -9.7], "spread": [2.3, 2.0, 1.7]}, "other_reactions": [{"equation": "SiHCl₃ → SiHCl₂* + Cl*, opening one of the face's Si–Ge bonds", "r²SCAN+rVV10": {"top_eV": 2.43, "reaction_energy_eV": 1.3}, "notes_on_the_results": {"doubts": ["At 500 °C its product mostly falls back.", "A path with a saddle 0.84 eV lower was passed over, for its poorer product or its other stages."]}}]}, "SiO₂": {"cell": "1.45 nm², 101 atoms before the gas, 1×1 k-points and 540 eV", "whole_molecule": {"held_by": "1 hydrogen bond between its Cl and the face's H", "shortest_distances_Å": {"its Cl to the face's H": 2.56}, "bader_charge_of_the_bound_molecule_e": 0.02, "binding_energy_eV": {"r²SCAN+rVV10": -0.62, "rev-vdW-DF2": -0.58, "optB88-vdW": -0.82, "HSE06-D3(BJ)": -0.78, "ωB97M-V": -0.68, "spread": "0.24 eV (39%)"}, "vibrations": "calculated", "desorption": {"log10_prefactor_per_second_at_500_C": 15.6, "log10_rate_constant_per_second": {"r²SCAN+rVV10": [12.1, 12.6, 12.9], "rev-vdW-DF2": [12.5, 12.9, 13.2], "optB88-vdW": [10.7, 11.3, 11.8], "HSE06-D3(BJ)": [11.0, 11.6, 12.0], "ωB97M-V": [11.7, 12.2, 12.6], "spread": [1.8, 1.6, 1.4]}}}, "fastest_reaction_by_r²SCAN+rVV10_at_500_C": {"equation": "O–H* + SiHCl₃ → O–SiHCl₂* + HCl", "doubts": ["Some of these results are doubtful; see the notes after them."], "sort": "exchange of its Cl with the face's O–H", "lengths_at_its_top_Å": {"O–Si, forming": 1.9}, "barrier_eV": {"r²SCAN+rVV10": 0.83, "rev-vdW-DF2": 0.89, "optB88-vdW": 0.99, "HSE06-D3(BJ)": 0.97, "ωB97M-V": 0.92, "spread": "0.16 eV (19%)"}, "top_eV": {"r²SCAN+rVV10": 0.21, "rev-vdW-DF2": 0.31, "optB88-vdW": 0.17, "HSE06-D3(BJ)": 0.19, "ωB97M-V": 0.24, "spread": "0.14 eV (67%)"}, "reaction_energy_with_the_by_product_in_the_gas_eV": {"r²SCAN+rVV10": -0.29, "rev-vdW-DF2": -0.24, "optB88-vdW": -0.37, "HSE06-D3(BJ)": -0.36, "ωB97M-V": -0.34, "spread": "0.13 eV (45%)"}, "desorption_barrier_of_the_by_product_eV": {"r²SCAN+rVV10": 0.44, "rev-vdW-DF2": 0.36, "optB88-vdW": 0.41, "HSE06-D3(BJ)": 0.39, "ωB97M-V": 0.37, "spread": "0.08 eV (18%)"}, "vibrations": "calculated", "log10_prefactor_per_second_at_500_C": 10.3, "notes_on_the_results": {"doubts": ["Its top is that of an earlier step, on the one way that DFT traced back from its path's start, and another way might be lower."]}}, "log10_rate_of_the_fastest_reaction_per_site_per_second": {"r²SCAN+rVV10": [-3.0, -2.7, -2.6], "rev-vdW-DF2": [-3.7, -3.4, -3.2], "optB88-vdW": [-2.7, -2.5, -2.4], "HSE06-D3(BJ)": [-2.8, -2.6, -2.5], "ωB97M-V": [-3.2, -2.9, -2.8], "spread": [1.0, 0.9, 0.8]}, "other_reactions": [{"equation": "O–H* + SiHCl₃ → O–SiCl₃* + H₂", "r²SCAN+rVV10": {"top_eV": 0.58, "reaction_energy_with_the_by_product_in_the_gas_eV": -1.16}}]}}, "comparison": {"about": "These are calculated steps on ideal slabs, and no forecast of whether or where a film grows, even where the methods agree. A rule that we built on such steps called 22 of 50 published cases of selective deposition rightly (44%), where always saying “no selectivity” gets 25. What follows comes from the same states as the rates above. The precursor's uptake is how often an empty site gains it for at least a second. Where the bound molecule stays that long, every collision is assumed to count, less any that a calculated saddle before that state turns back. Otherwise it's the collisions times the chance of its likeliest reaction that leaves its central atom there. It has a range where a product can fall back or carry that atom off, or where the whole molecule, if it ignored its neighbours, would fill most sites but leaves within a second, as the further step that uses that state up takes a second or no time. Where r²SCAN+rVV10 has a by-product leave within that second, its calculated exit is the further step, and gives no range.", "log10_of_the_precursor's_uptake_on_Cl-terminated SiGe_over_that_on_SiO₂": {"r²SCAN+rVV10": ["-20.5 to -8.7", "-19.4 to -7.4", "-18.5 to -6.4"], "rev-vdW-DF2": ["-19.1 to -7.4", "-18.1 to -6.3", "-17.4 to -5.4"], "optB88-vdW": ["-19.0 to -7.7", "-18.1 to -6.5", "-17.4 to -5.6"], "HSE06-D3(BJ)": ["-19.5 to -8.2", "-18.5 to -6.9", "-17.8 to -6.0"], "ωB97M-V": ["-18.8 to -9.5", "-17.9 to -8.1", "-17.2 to -7.0"], "spread": [2.1, 1.8, 1.6]}, "at_500_C": "By r²SCAN+rVV10, on Cl-terminated SiGe the precursor is taken up by reacting (SiHCl₃ → SiHCl₂* + Cl*, opening one of the face's Si–Ge bonds), at under 10^-10 s⁻¹. On Cl-terminated SiGe that reaction may have an easier way than the one that is given, so the rate may be too low. On SiO₂ the precursor is taken up by reacting (O–H* + SiHCl₃ → O–SiHCl₂* + HCl), at about 10^-3 s⁻¹. On SiO₂ that reaction may have an easier way than the one that is given, so the rate may be too low. Its calculated uptake is at least tenfold faster on SiO₂ by all 5 methods."}, "run_times": {"about": "Measured hours of all the calculations that this pair draws on, most of which other records share. A card is a GPU.", "programs": ["dft", "dft", "PET-MAD-S 1.6.0", "simple-dftd3 1.7"], "r²SCAN+rVV10": {"core_hours": 140.02}, "rev-vdW-DF2": {"core_hours": 8.26}, "optB88-vdW": {"core_hours": 10.74}, "HSE06-D3(BJ)": {"core_hours": 42.63}, "ωB97M-V": {"core_hours": 222.52, "card_hours": 0.01}, "searches, and other runs": {"core_hours": 105.3, "card_hours": 0.1}}}